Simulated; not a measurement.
{"formula": "Nb2Co3Ga2", "space_group": "R3m", "property": "electric field gradients and quadrupole couplings", "method": {"name": "r²SCAN", "program": "dft", "known_error": "In our tests on 74 crystals, none a known magnet or with a U, 83 quadrupole couplings lay typically 10% from the measured ones, but small ones can be far off, and in four salts with nearly degenerate d orbitals Fe's Mössbauer splittings were mostly 1.6 to 3 times too large."}, "notes": ["The gradients are for atoms at rest. Vzz is the tensor's principal value of largest size. A coupling is the size of eQVzz/h, for the isotope's tabulated quadrupole moment Q (Stone, IAEA, INDC(NDS)-0833, 2021). A site's number counts its element's sites in the structure's order.", "The remaining notes are on the crystal's structure and ground state.", "r²SCAN puts the magnetic metals Cr, Fe and Co too low in energy beside many of their compounds, so one that has been made can seem unstable, most of all where that element is among its competing phases.", "r²SCAN can give a metal moments that are too large, or that the real one lacks, and can choose the wrong order."], "caution": "The crystal's structure or ground state is in some doubt; see the notes after the results.", "structure": {"cell": {"a": 4.114, "c": 19.999}, "sites": [["Nb", "3a", 0, 0, 0], ["Nb", "3a", 0, 0, 0.4893], ["Co", "3a", 0, 0, 0.1228], ["Co", "3a", 0, 0, 0.618], ["Co", "3a", 0, 0, 0.8712], ["Ga", "3a", 0, 0, 0.2499], ["Ga", "3a", 0, 0, 0.7422]], "relaxed_in": "r²SCAN", "starting_structure": "a calculated one, made by putting other elements into a structure from the Materials Project or the Crystallography Open Database and relaxing it with the learned potential PET-OMat"}, "values": {"sites": {"Nb1": {"Vzz_1e21_V_per_m2": -8.94, "asymmetry": 0.09, "isotope": "93Nb", "quadrupole_coupling_size_MHz": 69.2, "highest_NQR_line_MHz": 11.5}, "Nb2": {"Vzz_1e21_V_per_m2": 7.74, "asymmetry": 0.1, "isotope": "93Nb", "quadrupole_coupling_size_MHz": 59.9, "highest_NQR_line_MHz": 9.97}, "Co1": {"Vzz_1e21_V_per_m2": -2.05, "asymmetry": 0.5, "isotope": "59Co", "quadrupole_coupling_size_MHz": 20.8, "highest_NQR_line_MHz": 4.35}, "Co2": {"Vzz_1e21_V_per_m2": -1.59, "asymmetry": 0.31, "isotope": "59Co", "quadrupole_coupling_size_MHz": 16.1, "highest_NQR_line_MHz": 3.43}, "Co3": {"Vzz_1e21_V_per_m2": -1.09, "asymmetry": 0.36, "isotope": "59Co", "quadrupole_coupling_size_MHz": 11.0, "highest_NQR_line_MHz": 2.34}, "Ga1": {"Vzz_1e21_V_per_m2": 3.08, "asymmetry": 0.12, "Vzz_axis": "towards a neighbouring Co", "isotope": "69Ga", "quadrupole_coupling_size_MHz": 12.7, "highest_NQR_line_MHz": 6.37}, "Ga2": {"Vzz_1e21_V_per_m2": -2.12, "asymmetry": 0.43, "Vzz_axis": "towards a neighbouring Co", "isotope": "69Ga", "quadrupole_coupling_size_MHz": 8.75, "highest_NQR_line_MHz": 4.51}}}, "ground_state": {"method": "r²SCAN", "program": "dft", "energy_above_hull_meV_per_atom": 66, "magnetic_order": "ferrimagnetic"}, "notes_on_the_results": {"notes": ["By Löwdin's projections, Ga1's p orbital along the axis of Vzz holds 0.87 electrons, and the two across it 0.93 each on average; Ga2's p orbital along the axis of Vzz holds 0.90 electrons, and the two across it 0.87 each on average. These counts move charge from anions to cations, so they compare only between sites with like neighbours, and to about 0.03 electron. In our tests an imbalance of under 0.2 electron followed the gradient poorly.", "At Nb1, Nb2, Co1, Co2 and Co3, a coarser mesh of k-points may change the gradient by up to a quarter, or by 0.04 × 10²¹ V/m² where it is small.", "The gradients are those of the magnetic state, whose order, uneven filling of the orbitals or slight distortion can give a site a gradient or an asymmetry that the structure's symmetry forbids. Where it makes a site's atoms differ, the largest is given. Vzz runs from +2.69 to +3.08 at Ga1, from −2.12 to −2.02 at Ga2, from −8.94 to −8.22 at Nb1, from +7.20 to +7.74 at Nb2, from −2.05 to +1.77 at Co1, from −1.59 to +1.33 at Co2 and from −1.09 to −0.86 at Co3. An NQR line leaves out the hyperfine field of that order, which would split it.", "The remaining notes are on the crystal's structure and ground state.", "In its magnetic order, a distortion shifts atoms by up to 0.03 Å, which is averaged out in the structure that is given."]}, "run_times": {"this_property": ["r²SCAN single point with electric field gradients, 2 runs (28 atoms, spin-polarised): 8.0 min (144 k-points) and 22 min (280 k-points) on 16 vCPUs.", "r²SCAN single point (28 atoms, 216 k-points, spin-polarised): 9.5 min on 16 vCPUs (AMD EPYC).", "Together these used 11 vCPU-hours."]}}